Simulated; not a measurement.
{"what": "Modifying a surface, as before an etch: added HCl, on a rearranged form of bare β-Si₃N₄(0001)", "coverage": "1 HCl molecule in the cell, which is 0.7 per nm², or 1/3 for each (1×1) cell of the unreconstructed face", "series": "The coverage changes, through 1, 2, 4, 7, 9 and 14 in the cell.", "method": "Plane-wave PAW DFT in our DFT code, with a smooth cutoff centred on 570 eV, a Γ-centred 2×2 mesh, a dipole correction, and Gaussian smearing of 0.02 eV, extrapolated to zero. Slabs and gases were relaxed in r²SCAN+rVV10. RPBE, rev-vdW-DF2 and HSE06 are single points on the r²SCAN+rVV10 structures and lattice, and of those only rev-vdW-DF2 has dispersion. The cell keeps the untreated lattice, so a modified layer can be strained. Energies have no zero-point, thermal or spin–orbit terms, and none is a barrier. Each slab's energy had a search for lower electronic states, spin-polarised ones included (a lighter one in HSE06). Each gas is the lowest of a few shapes, in each functional's own lowest spin, which needn't be the measured ground state.", "starting_surface": "H₁₈N₆₀Si₄₅, over 149.9 Å². The slab was cut from the bulk crystal, with five atomic planes. Its lowest layers are held at the bulk's places, and their cut bonds are capped with H. Its top was annealed with the learned potential PET-MAD-S 1.6, and r²SCAN+rVV10 then chose among several forms. This is the cleaved face, whose threefold Si and twofold N atoms have states in the gap. The crystal's own narrow channels run straight through the slab, to its held back. All that, and any count in its name, describes the surface as it was first made. A further search with nothing added, on learned potentials and then in DFT, found a rearranged form, which is the start here. Its energy against the first, in eV a cell, is -1.51 in r²SCAN+rVV10, -1.93 in RPBE and -1.71 in rev-vdW-DF2. Back bonds broken: 3 Si–N. New ones: 9 Si–N. Pairs of tetrahedra that share an edge, which may be unusually reactive: 9, against 0 at first. Atoms other than H, N, O, S and halogens that lie over 1.2 Å from the first places that they best match: 3 Si (up to 2.2 Å). A real surface needn't have this form.", "search": "Basin hopping with short anneals, on the learned potentials PET-MAD-XS and PET-MAD-S (1.6), which have no spin, tried 4,793 structures, with the added atoms on the surface, in its bonds and beneath it. The lowest from a search that began on the surface as it was first made was a start and a candidate too. The lowest structures with other added elements were also tried here, first on a learned potential. The surface's own atoms could move, but none was added or lost. A structure didn't count if a molecule had come off (but for a hydride that hydrogen bonds hold), if two like added atoms had bonded, if one lay among the held atoms, or if it stood over 6 Å above the starting top. DFT calculated 5 of them and relaxed 2, with PET-MAD-S choosing the optimiser's steps. The lowest in this cell needn't be the real surface's form, nor one that it can reach.", "known_errors": "This surface's values haven't been checked against measurements. On elemental metals, r²SCAN+rVV10 overbound 14 measured adatoms by a mean 12% of their bonds (0.41 eV), and RPBE erred by 5%. Against nine measured enthalpies of reactions among main-group gases, the bare electronic energies were off by a mean 2% (0.16 eV) in r²SCAN+rVV10, 8% in RPBE, 5% in rev-vdW-DF2 and 2% in HSE06. Against four of tungsten's fluorides, which also lack spin–orbit coupling, r²SCAN+rVV10 overbound by a mean 7% (0.9 eV). Removal energies haven't been checked against measurements, and aren't etch rates. They can jump by several eV between coverages, with how well the hole heals. Of about 1,600 whose remaining atoms another calculation also reached, a fifth were over 10% lower with the rest in its lowest known form. RPBE's removal energies can be far below the others'. In one test each on Si, TiN and HfO₂, relaxing the slabs in RPBE at its own volume raised them by 1, 5 and 19% (up to 0.65 eV), which closed under a fifth of that difference. A second search, twice as hard and from another seed, ended over 0.05 eV a cell above or below the first in 3 of 78 plain overlayers, and in 33 of 76 rebuilt layers. Those 33 differed by a median 3% of the mean reaction energy (0.04 eV), and four by over 10%. On the same structures and one k-point, VASP differed from our DFT code by a mean 0.7% in both 173 reaction energies (0.01 eV) and 100 removal energies (0.03 eV).", "lowest_structure_in_r²SCAN+rVV10": "The added atoms lie on the surface, and break none of its back bonds. Still whole: 0 of the 1 HCl.", "reaction_energies_eV (negative is downhill)": [{"reaction": "HCl(g) → HCl(surface, split or whole)", "mean_from_the_starting_surface": {"r²SCAN+rVV10": -3.75, "RPBE": -3.03, "rev-vdW-DF2": -3.48, "HSE06": -3.55}, "methods_on_its_sign": "they agree"}], "the_modified_layer": {"about": "All in r²SCAN+rVV10, as means over each group. For the surface's own atoms, two numbers are the values before and after the modification. Bonds are judged by distance. A back bond joins two of the starting surface's atoms, other than H and terminal groups, and counts as broken once it's 25% longer or another atom has gone into it. ICOHP (more negative for a stronger covalent bond, and not a bond energy) and the bond order ICOBI come from our DFT code's own, still provisional projection, and compare only between bonds of the same elements. Bader's charges are left out where their basins are in doubt. Löwdin's depend on the projection, and show only trends.", "added_atoms": [{"atoms": "1 Cl, bonded to 1 Si", "height_over_those_Å": 1.6, "Bader_charge_e": -0.79, "Löwdin_charge_e": -0.22, "Cl–Si": {"length_Å": 2.044, "ICOHP_eV": -7.86, "ICOBI": 0.9}}, {"atoms": "1 H, bonded to 1 N", "height_over_those_Å": 0.81, "Bader_charge_e": 0.41, "Löwdin_charge_e": 0.35, "H–N": {"length_Å": 1.014, "ICOHP_eV": -8.59, "ICOBI": 0.85}}], "lowest_and_highest_added_atom_over_the_starting_top_Å": [0.82, 1.2], "mean_distance_to_the_nearest_like_added_atom_Å": {"Cl": 13.16, "H": 13.16}, "the_surface's_atoms": [{"atoms": "1 N, bonded to 1 H of the added atoms", "rise_Å": 0.01, "Bader_charge_e": [-2.25, -1.97], "change_of_Löwdin_charge_e": 0.03, "back_bonds_an_atom": {"before": 2.0, "kept": 2.0}, "kept_back_bonds": {"to": "Si", "length_Å": [1.652, 1.749], "ICOHP_eV": [-10.5, -8.3], "ICOBI": [1.222, 0.868]}}, {"atoms": "1 Si, bonded to 1 Cl of the added atoms", "rise_Å": 0.25, "Bader_charge_e": [3.05, 3.15], "change_of_Löwdin_charge_e": -0.07, "back_bonds_an_atom": {"before": 3.0, "kept": 3.0}, "kept_back_bonds": {"to": "N", "length_Å": [1.696, 1.765], "ICOHP_eV": [-9.23, -7.7], "ICOBI": [1.03, 0.791]}}], "broken_back_bonds_in_the_cell": 0}, "levels_eV": {"about": "The edges are the highest filled and lowest empty levels on the mesh, from the vacuum over the top face. The whole slab's are often states of its untreated back, so the upper half's take only levels with a third or more of their weight above about the starting slab's middle, and can jump by 1 eV or more as a level crosses that share. They are a thin slab's, which may be surface states, and aren't the bulk's ionisation energy or electron affinity.", "edges": {"r²SCAN+rVV10": {"before": {"whole_slab": [-6.38, -3.11], "upper_half": [-6.38, -3.11]}, "after": {"whole_slab": [-6.2, -2.94], "upper_half": [-6.2, -2.94]}}, "HSE06": {"before": {"whole_slab": [-6.97, -2.82], "upper_half": [-6.97, -2.82]}, "after": {"whole_slab": [-6.8, -2.67], "upper_half": [-6.8, -2.67]}}}, "rise_of_the_vacuum_level_over_the_held_atoms'_potential": {"r²SCAN+rVV10": -0.21, "RPBE": -0.2, "rev-vdW-DF2": -0.21, "HSE06": -0.21}}, "other_structures": {"others_that_r²SCAN+rVV10_relaxed_to_within_0.01_to_0.2_eV_a_cell": 0, "some_with_other_sites_or_bonds (which needn't be the next lowest)": [{"r²SCAN+rVV10_energy_above_this_one_eV_a_cell": 0.69, "added_atoms": "1 Cl bonded to 1 Si; 1 H bonded to 1 N. Broken bonds of the surface's own: 2."}]}, "structure": {"about": "Relaxed in r²SCAN+rVV10, in Cartesian Å, and without its 60 deepest atoms.", "cell": [[13.158, 0.0, 0.0], [-6.579, 11.395, 0.0], [0.0, 0.0, 27.0]], "added": ["Cl 6.80 8.49 10.69", "H -3.85 7.51 10.31"], "others": ["N -3.69 8.10 9.50", "N 2.84 4.27 9.49", "N 9.42 0.47 9.49", "Si -5.18 8.99 9.09", "N -0.66 1.72 9.03", "N 5.92 5.50 9.03", "N -0.64 9.31 9.02", "N -4.83 10.67 8.97", "N 8.33 3.08 8.96", "N 1.76 6.88 8.96", "Si 4.40 4.40 8.89", "Si 10.98 0.61 8.88", "Si -2.10 8.21 8.85", "Si 8.25 1.39 8.84", "Si 1.68 5.19 8.84", "N -1.05 6.86 8.72", "N 5.51 3.06 8.72", "N 5.51 10.68 8.69", "Si 0.42 0.40 8.61", "Si 6.99 4.19 8.60", "Si 0.44 8.01 8.60", "N 4.41 0.20 7.80", "N -2.16 4.01 7.79", "N 4.41 7.80 7.79", "Si 5.32 1.72 7.65", "Si -1.25 5.52 7.64", "Si 5.33 9.32 7.63", "N 6.99 1.12 7.63", "N 0.42 4.92 7.62", "N 6.98 8.72 7.62", "Si -3.90 11.24 7.59", "Si 9.27 3.67 7.57", "Si 5.38 6.33 7.57", "Si 2.71 7.47 7.57", "Si -1.20 2.53 7.56", "Si -1.21 10.15 7.55", "N 8.20 5.02 7.52", "N 1.62 1.20 7.51", "N 1.63 8.81 7.51", "N -2.42 8.92 7.32", "N 4.18 5.11 7.32", "N 10.75 1.32 7.31", "N -1.84 6.25 6.15", "N 4.73 2.45 6.15", "N 4.72 10.04 6.14", "Si 1.44 2.17 6.12", "Si 8.02 5.98 6.12", "Si 1.45 9.78 6.11", "N 6.33 6.28 6.10", "N -0.25 2.50 6.10", "N -0.25 10.08 6.10", "N 8.76 2.78 6.10", "N 2.19 6.57 6.10", "N -4.38 10.36 6.10", "Si 7.80 8.92 6.09", "N 8.81 7.51 6.09", "N 2.23 3.70 6.09", "N 2.23 11.31 6.08", "Si 7.80 1.32 6.07", "Si 3.92 4.00 6.07", "Si 10.50 0.21 6.07", "Si -2.67 7.81 6.07", "Si 1.23 5.11 6.07"]}, "run_times": ["r²SCAN+rVV10 relaxation of the starting surface in our DFT code, with other functionals' single points, 2 runs (123 atoms): 472 to 1,099 s each on 16 vCPUs (AMD EPYC, Intel Xeon).", "r²SCAN+rVV10 relaxations of a gas in our DFT code, with other functionals' single points (2 atoms): 291 s on 8 vCPUs (AMD EPYC).", "relaxations with the treatment undone, on the learned potential PET-MAD-S (1.6): 40 s on 16 vCPUs (Intel Xeon 6975P-C).", "HSE06 single points in our DFT code, from r²SCAN+rVV10's states, 2 runs (123 to 125 atoms): 32 to 35 s each on one H100.", "basin hopping on the learned potentials PET-MAD-XS and PET-MAD-S (1.6), 3 runs (125 atoms): 1,105 to 1,460 s each on 16 vCPUs (AMD EPYC, Intel Xeon).", "r²SCAN+rVV10 relaxations of a coverage's candidates in our DFT code, with other functionals' single points (125 atoms): 594 s on 16 vCPUs (AMD EPYC).", "relaxations with a learned potential, and not DFT, 2 runs (125 atoms): 1 s each on one shared H100.", "a look for atoms to remove, on the learned potential PET-MAD-S (1.6): 1 s on 16 vCPUs (Intel Xeon)."]}